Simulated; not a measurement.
{"material": "amorphous Sb₂₅Ge₁₉In₁₁Se₄₅", "family": "selector and phase-change alloys", "design": {"base": "Se", "second": "Sb", "second_percent": 25, "third": "Ge", "third_percent": 19, "fourth": "In", "fourth_percent": 11}, "nominal_atomic_percent": {"Ge": 19.0, "In": 11.0, "Sb": 25.0, "Se": 45.0}, "method": "One cell of this glass, which learned potentials quenched from the melt and DFT then relaxed. One cell's values scatter about the glass's. The melts were cooled under a load, which was chosen to bring six trial glasses near their measured densities. So fast a quench leaves more disorder than a real glass has, and the composition may really crystallise or unmix. VASP then calculated the cells in r²SCAN+rVV10 at one k-point, without spin. A cell counts as relaxed if no force is over 0.15 eV/Å. A learned potential proposes how the ions follow a strain or a field, and directions in which it slides are pinned. That can leave one cell's modulus a fifth too high. The moduli are Voigt's averages, an upper bound. Neighbours are counted within 0.4 Å of the sum of their covalent radii but not across four-membered rings, and their means are over the atoms. The mean bond length averages each kind of bond's median. The formation energy is from the elements' crystals and molecules, whose runs had their own cutoff and k-meshes, with no correction. The electrons' responses are plain r²SCAN's. The spectrum is of independent electrons on a finer mesh, with the empty bands raised by HSE06's shift. Tauc's line is fitted where α is 100,000 to 400,000 per cm. The index is at 1550 nm, from that spectrum alone. The index leaves out the defects' absorption, below the Tauc gap or under 0.25 eV in r²SCAN. A nearly gapless cell's index can be a fifth from the others'.", "check_against_measurements": {"summary": "Against measurements on chalcogenide films and glasses, this method's mean error, and its root-mean-square error in a change, were: density 3% low and 4% (32 cases, and 1 with no value); Young's modulus 14% low and 20% (32 cases); index 7% high and 11% (18 cases); dielectric constant κ 4% high and 24% (8 cases, and 2 with no value); Tauc gap 22% low and 29% (27 cases). Over amorphous materials of all sorts, they were 1% high and 2% for 50 bond lengths, and 1% high and 13% for 53 coordination numbers. Between like materials the Tauc gap did no better than predicting no change. There were too few cases to judge dielectric constant κ. No formation energy or thermal conductivity was compared.", "properties": {"density": {"bar": "met", "least_change_taken_as_resolved": "10%"}, "Young's modulus": {"bar": "missed, with an error in a change of 20%, against a bar of 13% and 44% for predicting no change", "least_change_taken_as_resolved": "22%"}, "refractive index": {"bar": "missed, with an error in a change of 11%, against a bar of 3.5% and 22% for predicting no change", "least_change_taken_as_resolved": "13%"}, "mean bond length": {"bar": "missed, with an error in a change of 2.7% among films, against a bar of 2% and 22% for predicting no change", "least_change_taken_as_resolved": "4%"}, "mean coordination number": {"bar": "missed, with an error in a change of 13% (15% among films), against a bar of 10% and 69% for predicting no change", "least_change_taken_as_resolved": "17%"}}, "failed": {"Tauc gap, between like materials": "an error in a change of 29%, against a bar of 9% and 24% for predicting no change"}}, "atoms_in_the_cell": {"Ge": 19, "In": 11, "Sb": 25, "Se": 45}, "density_g_per_cm3": 5.353, "youngs_modulus_gpa": 26.453, "mean_coordination": 3.06, "mean_bond_length_angstrom": 2.645, "formation_energy_ev_per_atom": -0.195, "refractive_index": 4.094, "tauc_gap_ev": 0.633, "bulk_modulus_gpa": 22.832, "shear_modulus_gpa": 10.121, "hse06_gap_between_levels_at_gamma_ev": 0.688, "failures": ["It gave no response to a field. Its ε∞ was very uneven or far too large, as a level in the gap can make it, and is left out."], "structure_from_the_learned_potential": {"cubic_cell_side_angstrom": 14.129, "positions_angstrom": {"Ge": [[0.849, 10.893, 0.407], [11.21, 3.247, 11.29], [8.361, 9.497, 0.255], [3.921, 6.608, 6.285], [3.926, 10.029, 5.505], [2.81, 6.125, 10.421], [4.296, 4.334, 11.396], [13.32, 13.052, 2.447], [8.118, 3.887, 1.615], [0.044, 5.874, 2.029], [8.959, 11.921, 0.151], [7.66, 7.154, 12.37], [10.754, 10.526, 4.773], [11.468, 3.516, 0.428], [2.21, 6.949, 8.151], [7.907, 1.334, 1.915], [6.104, 12.734, 8.933], [2.653, 1.086, 3.344], [7.118, 1.684, 4.215]], "In": [[10.761, 7.237, 2.295], [0.969, 4.013, 12.939], [5.102, 11.572, 13.193], [7.288, 8.509, 6.017], [0.385, 10.572, 10.444], [2.046, 7.943, 13.294], [12.168, 12.298, 8.137], [13.288, 4.012, 7.82], [4.707, 7.721, 2.308], [2.867, 14.016, 9.802], [3.896, 10.26, 9.75]], "Sb": [[7.195, 6.778, 9.726], [10.298, 1.099, 14.109], [0.982, 12.058, 4.229], [5.828, 0.699, 0.424], [0.735, 0.548, 6.439], [8.119, 12.858, 7.193], [0.432, 2.45, 4.259], [14.113, 9.753, 2.638], [5.212, 3.536, 4.2], [5.879, 12.491, 2.211], [8.674, 1.454, 7.992], [0.425, 13.548, 0.073], [5.867, 2.314, 7.987], [6.699, 3.938, 10.242], [9.943, 10.5, 10.66], [5.951, 13.576, 4.964], [1.261, 2.194, 8.799], [12.292, 13.834, 12.35], [0.051, 6.209, 4.973], [8.781, 12.897, 2.616], [7.663, 4.631, 13.185], [10.651, 0.106, 5.119], [10.069, 6.527, 9.876], [9.259, 2.614, 5.45], [10.49, 7.197, 7.013]], "Se": [[9.447, 1.758, 11.744], [9.905, 12.853, 9.411], [12.265, 0.848, 7.116], [7.655, 13.309, 12.889], [12.878, 11.042, 5.989], [6.254, 8.786, 13.519], [14.042, 13.024, 9.78], [2.746, 7.961, 4.56], [0.607, 6.07, 11.405], [11.741, 8.194, 4.504], [2.187, 5.896, 0.807], [2.944, 2.5, 12.173], [2.766, 11.967, 11.564], [11.852, 11.11, 2.309], [1.75, 9.444, 8.45], [13.785, 3.485, 1.098], [8.372, 6.147, 5.965], [11.021, 11.43, 13.009], [5.045, 8.693, 7.423], [14.049, 9.48, 12.774], [13.989, 6.617, 7.819], [1.999, 4.447, 4.883], [12.723, 7.222, 0.648], [5.673, 0.711, 10.125], [6.051, 9.82, 4.155], [6.73, 5.273, 2.997], [3.156, 3.739, 8.303], [5.143, 5.063, 13.579], [3.048, 9.953, 0.689], [4.019, 12.35, 7.871], [2.791, 13.039, 2.373], [6.38, 10.902, 10.422], [11.985, 0.848, 2.995], [4.091, 2.495, 2.006], [12.278, 4.427, 5.372], [13.356, 2.283, 11.508], [3.934, 8.04, 11.463], [8.566, 8.54, 2.391], [10.721, 4.074, 9.086], [9.338, 9.552, 7.296], [9.762, 8.241, 12.869], [11.156, 5.092, 12.776], [12.105, 9.684, 9.497], [3.756, 0.857, 5.479], [10.378, 4.492, 2.392]]}}, "structure_relaxed_by_dft": {"cubic_cell_side_angstrom": 14.206, "positions_angstrom": {"Ge": [[0.869, 10.978, 0.4], [11.146, 3.346, 11.311], [8.361, 9.496, 0.264], [3.803, 6.619, 6.37], [3.905, 10.111, 5.697], [2.751, 6.025, 10.401], [4.295, 4.342, 11.539], [13.363, 13.145, 2.449], [8.234, 3.914, 1.54], [0.028, 5.913, 1.956], [8.959, 11.91, 0.185], [7.634, 7.181, 12.404], [10.818, 10.545, 4.86], [11.571, 3.517, 0.358], [2.081, 7.093, 8.213], [8.015, 1.343, 1.887], [6.286, 12.681, 9.069], [2.747, 1.158, 3.411], [7.237, 1.727, 4.178]], "In": [[10.832, 7.267, 2.317], [0.771, 3.725, 12.694], [5.151, 11.547, 13.344], [7.268, 8.574, 6.104], [0.543, 10.736, 10.602], [2.108, 7.991, 13.36], [12.315, 12.349, 8.262], [13.411, 4.139, 7.768], [4.513, 7.796, 2.371], [2.954, 14.128, 9.761], [3.993, 10.24, 9.77]], "Sb": [[7.195, 6.791, 9.735], [10.282, 1.133, 14.106], [0.962, 12.194, 4.226], [5.937, 0.658, 0.387], [0.703, 0.601, 6.521], [8.253, 12.983, 7.308], [0.484, 2.498, 4.281], [0.035, 9.852, 2.657], [5.334, 3.586, 4.171], [5.888, 12.564, 2.242], [8.632, 1.54, 8.018], [0.411, 13.65, 0.072], [5.741, 2.112, 8.17], [6.673, 3.927, 10.261], [10.049, 10.594, 10.778], [6.071, 13.697, 5.013], [1.208, 2.325, 8.849], [12.264, 13.838, 12.475], [0.033, 6.272, 4.84], [8.826, 12.954, 2.631], [7.661, 4.651, 13.193], [10.769, 0.072, 5.136], [10.088, 6.645, 9.918], [9.375, 2.59, 5.475], [10.413, 7.11, 7.022]], "Se": [[9.359, 1.89, 11.792], [10.029, 12.966, 9.504], [12.322, 0.852, 7.187], [7.801, 13.392, 12.971], [12.974, 11.13, 6.057], [6.235, 8.775, 13.654], [14.177, 13.171, 9.906], [2.675, 8.063, 4.668], [0.603, 6.036, 11.536], [11.815, 8.213, 4.55], [2.244, 6.134, 0.983], [2.977, 2.431, 12.226], [2.926, 11.967, 11.6], [11.943, 11.148, 2.384], [1.713, 9.578, 8.514], [13.936, 3.47, 0.945], [8.183, 6.128, 6.107], [11.073, 11.426, 13.198], [5.025, 8.672, 7.542], [14.158, 9.526, 12.86], [13.96, 6.787, 7.728], [2.055, 4.519, 4.792], [12.783, 7.326, 0.634], [5.951, 0.547, 10.325], [6.007, 9.929, 4.305], [6.793, 5.312, 2.867], [3.068, 3.954, 8.303], [5.151, 5.002, 13.735], [3.068, 10.041, 0.715], [4.27, 12.304, 7.889], [2.751, 13.222, 2.348], [6.55, 10.809, 10.485], [12.051, 0.895, 3.001], [4.195, 2.515, 2.019], [12.424, 4.413, 5.266], [13.201, 2.158, 11.368], [3.928, 7.99, 11.466], [8.622, 8.59, 2.425], [10.762, 4.222, 9.114], [9.419, 9.537, 7.274], [9.755, 8.278, 12.938], [11.24, 5.16, 12.823], [12.237, 9.818, 9.655], [3.857, 0.839, 5.525], [10.508, 4.498, 2.355]]}}, "run_times": ["melt and quench on a learned NEP in LAMMPS, and an anneal on PET-MAD-S 1.6, 6 runs (100 atoms): 1,793 to 2,315 s each on 4 vCPUs (AMD EPYC).", "r²SCAN+rVV10 relaxation in VASP, 6 runs (100 atoms): 319 to 1,311 s each on 16 vCPUs (AMD EPYC, Intel Xeon).", "r²SCAN response to a field in VASP, 2 runs (100 atoms): 1,519 to 3,814 s each on 16 vCPUs (AMD EPYC).", "r²SCAN+rVV10 force constants in VASP, 2 runs (100 atoms): 511 to 663 s each on 16 vCPUs (AMD EPYC, Intel Xeon).", "r²SCAN+rVV10 elastic constants in VASP, 6 runs (100 atoms): 801 to 5,707 s each on 16 vCPUs (AMD EPYC).", "HSE06 levels in VASP, 4 runs (100 atoms): 249 to 293 s each on 16 vCPUs (AMD EPYC).", "r²SCAN optical spectrum in VASP, 4 runs (100 atoms): 398 to 819 s each on 16 vCPUs (AMD EPYC, Intel Xeon).", "r²SCAN response to a field in VASP, with no result, 2 runs: 172 to 8,274 s each on 16 vCPUs (AMD EPYC)."]}